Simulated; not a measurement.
{"formula": "Bi4Ti3O12", "space_group": "Aea2", "property": "refractive index and optical absorption", "method": {"name": "r²SCAN with spin–orbit coupling, by independent particles, with the shift that would give HSE06's gap without the coupling, and without excitons, local fields or phonons", "program": "dft", "known_error": "In our tests it missed 15 measured gaps of compounds of Tl, Pb or Bi by 0.4 eV on average, mostly too low, and eight refractive indices were 4% too high."}, "notes": ["Each transition is smeared by 0.1 eV, which limits how well an onset is placed.", "The onsets share the error of HSE06's gap. In our tests on 35 oxides of early transition metals to which it gave over 4 eV, HSE06's gap was always wider than the measured one, mostly an edge of absorption, by 1.0 eV on average.", "The remaining notes are on the crystal's structure and ground state.", "A crystal with this formula and space group has been made, but this one began from another, predicted structure, and needn't have the same arrangement of atoms.", "With spin–orbit coupling a gap in r²SCAN is usually too narrow, so it needn't be nearer the real one than the gap without."], "caution": "The crystal's structure or ground state is in some doubt; see the notes after the results.", "structure": {"cell": {"a": 33.125, "b": 5.444, "c": 5.53}, "sites": [["Bi", "8b", 0.0666, 0.0441, 0], ["Bi", "8b", 0.2118, 0.5064, 0.4657], ["Ti", "4a", 0, 0, 0.5583], ["Ti", "8b", 0.1281, 0.0224, 0.5563], ["O", "8b", 0.0044, 0.2405, 0.8503], ["O", "8b", 0.0589, 0.4882, 0.1072], ["O", "8b", 0.1158, 0.2561, 0.8342], ["O", "8b", 0.1177, 0.2716, 0.3359], ["O", "8b", 0.1814, 0.018, 0.5745], ["O", "8b", 0.2499, 0.2591, 0.259]], "relaxed_in": "r²SCAN", "starting_structure": "a calculated one from the Alexandria database"}, "values": {"refractive_index_at_long_wavelengths": 2.41, "electronic_permittivity": 5.81, "refractive_index_at_589_nm": 2.51, "refractive_index_at_589_nm_by_polarisation": {"along a": 2.5, "along b": 2.55, "along c": 2.49}, "birefringence_at_long_wavelengths": 0.046, "birefringence_at_589_nm": 0.059, "abbe_number": 19, "onset_of_direct_absorption_at_1_per_μm_eV": 4.11, "onset_above_band_gap_eV": 0.42, "onset_of_direct_absorption_at_10_per_μm_eV": 4.38, "direct_absorption_at_589_nm_per_μm": 0, "efficiency_of_an_ideal_solar_cell_0.5_μm_thick_by_direct_absorption_percent": 0.0}, "measured": ["Measured on Bi4Ti3O12 (phase not stated): refractive index 2.6725 (at 589 nm).", "Measured on Bi4Ti3O12 (phase not stated): refractive index 2.59 (single crystal)."], "ground_state": {"method": "r²SCAN", "program": "dft", "energy_above_hull_meV_per_atom": 14, "magnetic_order": "none"}, "notes_on_the_results": {"notes": ["Every transition is moved up by 0.86 eV, which without the coupling would make the least direct gap 4.32 eV, as in HSE06. The coupling narrows r²SCAN's least direct gap by 0.23 eV, to 3.23 eV, which the shift makes 4.08 eV. It narrows r²SCAN's band gap by 0.32 eV, and the same change turns the 4.01 eV in HSE06 into 3.69 eV.", "The polarisations' onsets lie close together: their spread, from where one reaches 1 per μm to where all do, is 0.06 eV.", "Up to 11 eV, the mean ε₂, smoothed by 0.1 eV, has peaks of 11 at 5.7 eV and 7.3 at 8.6 eV.", "Without the coupling, by the same functional and shift, absorption would reach 1 per μm at 4.44 eV, which is 0.43 eV above its band gap of 4.01 eV; the index at 589 nm would be 2.46; the Abbe number would be 21.7; a film's efficiency would be 0.0%.", "HSE06's own gap with the coupling is 3.55 eV, where this spectrum takes 3.69.", "The remaining notes are on the crystal's structure and ground state.", "The crystal lies 14 meV per atom above another structure of this formula, one from the Materials Project in space group Pc.", "The ground state's band edges weren't searched for again with spin–orbit coupling, so its gap with that may be too wide.", "Without spin–orbit coupling, a wide gap in r²SCAN of an oxide of Bi is typically within about 10% of the measured edge of absorption."]}, "run_times": {"this_property": ["r²SCAN single point (38 atoms, 32 k-points): 31 s on 4 vCPUs (AMD EPYC).", "HSE06 single point with band energies (38 atoms, 36 k-points, bands at 4 k-points): 86 s on 32 vCPUs (AMD EPYC).", "r²SCAN+SOC single point with band energies (38 atoms, 32 k-points, with a search for the band edges over many further k-points): 69 s on 16 vCPUs (AMD EPYC).", "r²SCAN+SOC single point with independent-particle optics (38 atoms, 36 k-points, 972-point k-mesh for the optics, 614 bands): 35 min on 16 vCPUs (AMD EPYC).", "r²SCAN single point with independent-particle optics, 2 runs (38 atoms, 307 bands): 1.8 min (49 k-points, k·p interpolation between the k-points) and 9.4 min (36 k-points, 972-point k-mesh for the optics) on 16 vCPUs.", "Together these used 13 vCPU-hours."]}}